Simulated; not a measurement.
{"formula": "Zn2Sc2O5", "space_group": "R3m", "property": "relaxed structure and formation energy", "method": {"name": "r²SCAN", "program": "dft", "known_error": "On oxides and halides in our tests, it missed measured formation enthalpies by 0.07 eV per atom and volumes by 1% on average. Its competing phases and elements may have used any of our builds. Put on one zero, their energies agreed within 0.13 meV per atom in nine of ten, but about one magnetic run in fifty ended in another state."}, "notes": ["A learned potential took the relaxation's first steps, and DFT finished it. No distortion of lower symmetry was looked for, except any that an order of spins or orbitals brings, so the crystal may be unstable against one.", "The hull is built from a list of measured and predicted phases of these elements, in the same method. Most of those were relaxed by a learned potential and then loosely by DFT, which in a few left the potential's cell as it was.", "In our tests the cohesive energies of 22 transition metals missed by 0.4 eV per atom on average, and a compound carries its elements' errors in proportion.", "A label such as Zn1 counts that element's sites, in the structure's order.", "Our list of phases has no other structure of this formula, so none was compared.", "The gap in r²SCAN is typically 20 to 30% too narrow, by our tests."], "structure": {"cell": {"a": 3.341, "c": 34.065}, "sites": [["Zn", "3a", 0, 0, 0], ["Zn", "3a", 0, 0, 0.1607], ["Sc", "3a", 0, 0, 0.4138], ["Sc", "3a", 0, 0, 0.5801], ["O", "3a", 0, 0, 0.0808], ["O", "3a", 0, 0, 0.2181], ["O", "3a", 0, 0, 0.3516], ["O", "3a", 0, 0, 0.4765], ["O", "3a", 0, 0, 0.9427]], "relaxed_in": "r²SCAN", "before_relaxation": {"source": "a calculated one from the Alexandria database", "space_group": "R3m", "cell": {"a": 3.374, "c": 34.609}, "sites": [["Zn", "3a", 0, 0, 0], ["Zn", "3a", 0, 0, 0.1612], ["Sc", "3a", 0, 0, 0.4141], ["Sc", "3a", 0, 0, 0.5803], ["O", "3a", 0, 0, 0.0811], ["O", "3a", 0, 0, 0.2186], ["O", "3a", 0, 0, 0.3521], ["O", "3a", 0, 0, 0.4765], ["O", "3a", 0, 0, 0.9427]]}}, "values": {"formation_energy_eV_per_atom": -2.765, "energy_above_hull_meV_per_atom": 106, "cohesive_energy_eV_per_atom": 5.57, "band_gap_eV": 3.04, "gap_is_direct": false, "least_direct_gap_eV": 3.08, "density_g_per_cm3": 4.55, "volume_Å3_per_atom": 12.2, "magnetic_order": "none", "dimensions_of_bonding": 3, "is_polar": true, "nearest_neighbours_Å": {"Sc–O": 1.93, "Zn–O": 1.95}, "neighbours": {"Zn1": "4 O (1 at 1.95 and 3 at 2.03 Å) [ZnO₄ tetrahedron]", "Zn2": "5 O (1 at 1.95, 3 at 2.02 and 1 at 2.72 Å) [ZnO₄ tetrahedron]", "Sc1": "5 O (3 at 1.93, 1 at 2.12 and 1 at 2.14 Å) [ScO₅ trigonal bipyramid]", "Sc2": "6 O (3 at 2.16 and 3 at 2.17 Å) [ScO₆ octahedron, angles 79 to 101°]", "O1": "3 Sc at 1.93 Å and 2 Zn at 2.72 and 2.75 Å", "O2 and O5": "1 Zn at 1.95 Å and 3 Sc at 2.16 to 2.17 Å", "O3 and O4": "3 Zn at 2.02 to 2.03 Å and 1 Sc at 2.12 to 2.14 Å"}, "shortest_distances_of_other_pairs_Å": {"Zn–Zn": 3.34, "Sc–Sc": 3.34, "Zn–Sc": 3.34}, "lowest_mixture_of_other_formulas": [{"formula": "Sc2O3", "space_group": "Ia-3", "share_of_atoms": 0.556, "formation_energy_eV_per_atom": -3.857, "structure_is_from": "the Materials Project"}, {"formula": "ZnO", "space_group": "P6_3mc", "share_of_atoms": 0.444, "formation_energy_eV_per_atom": -1.636, "structure_is_from": "the Materials Project"}], "energy_above_that_mixture_meV_per_atom": 106}, "notes_on_the_results": {"notes": ["Through its 4 O, Zn1 shares corners with 6 Zn (Zn–O–Zn 111°) and 6 Sc. Through its 5 O, Zn2 shares edges with 3 Sc, and corners with 6 Zn (Zn–O–Zn 112°) and 3 Sc. Through its 5 O, Sc1 shares edges with 3 Zn, and corners with 3 Zn and 6 Sc (Sc–O–Sc 120°). Through its 6 O, Sc2 shares edges with 6 Sc, and corners with 6 Zn.", "The formation energy is relative to hcp Zn, hcp Sc (ferromagnetic in r²SCAN, unlike the real metal; the moments lower that metal by about 40 meV per Sc atom) and O₂ molecules.", "No moments survive from a start with parallel spins.", "The band gap is indirect, from Γ to a point near k = (0.33, 0.33, 0). The least direct gap lies at Γ. Here k is in the reciprocal axes of the conventional cell."]}, "run_times": {"relaxation_and_ground_state": ["The learned potential PET-MAD, first guess at the structure, which DFT may not use (9 atoms): 12 s on 4 vCPUs (AMD EPYC).", "r²SCAN single point, 2 runs (9 atoms): 9 s (432 k-points) and 16 s (100 k-points, spin-polarised) on 4 vCPUs.", "r²SCAN relaxation (9 atoms, 100 k-points, 6 steps): 8 s on 4 vCPUs (Intel Xeon 6975P-C).", "r²SCAN single point with band energies, 2 runs (9 atoms, 100 k-points): 8 s (bands at 60 k-points) and 8 s (bands at 10 k-points) on 4 vCPUs (Intel Xeon).", "Together these used 4.1 vCPU-minutes."]}}